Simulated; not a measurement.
{"material": "amorphous Si₇₄N₂₆ at 2.586 g/cm³", "family": "covalent amorphous films", "design": {"base": "Si", "second": "N", "second_percent": 26, "third": null, "third_percent": 0, "fourth": null, "fourth_percent": 0, "packing": 101}, "nominal_atomic_percent": {"N": 26.0, "Si": 74.0}, "method": "One cell of this glass, which learned potentials quenched from the melt and DFT then relaxed. One cell's values scatter about the glass's. Springs hindered gas molecules from forming while it was hot, and where there is Si they also hinder any O from bonding to C or H. The density is an input. So fast a quench leaves far more dangling bonds than a real film has, and the composition may really crystallise or unmix. VASP then calculated the cells in r²SCAN+rVV10 at one k-point, without spin. A cell counts as relaxed if no force is over 0.15 eV/Å. A learned potential proposes how the ions follow a strain or a field, and directions in which it slides are pinned. That can leave one cell's modulus a fifth too high. The moduli are Voigt's averages, an upper bound. Neighbours are counted within 0.4 Å of the sum of their covalent radii but not across four-membered rings, and their means are over the atoms other than hydrogen. The mean bond length averages each kind of bond's median, and leaves out bonds to hydrogen. The formation energy is from the elements' crystals and molecules, whose runs had their own cutoff and k-meshes, with no correction. The electrons' responses are plain r²SCAN's. The spectrum is of independent electrons on a finer mesh, with the empty bands raised by HSE06's shift. The index is at 633 nm, from ε∞ in a finite field, with that spectrum's dispersion. A defect's absorption can pull a cell's index below √ε∞.", "check_against_measurements": {"summary": "Against measurements on deposited films, at their measured densities, this method's mean error, and its root-mean-square error in a change, were: Young's modulus 15% high and 31% (9 cases, and 4 with no value); index 31% high and 76% (10 cases, and 7 with no value); dielectric constant κ 4% low and 23% (13 cases, and 1 with no value). Over amorphous materials of all sorts, they were 1% high and 2% for 50 bond lengths, and 1% high and 13% for 53 coordination numbers. The index did no better than predicting no change. No formation energy or thermal conductivity was compared.", "properties": {"Young's modulus": {"bar": "missed, with an error in a change of 31%, against a bar of 22% and 143% for predicting no change", "least_change_taken_as_resolved": "37%"}, "dielectric constant κ": {"bar": "missed, with an error in a change of 23%, against a bar of 15% and 40% for predicting no change", "least_change_taken_as_resolved": "27%"}, "mean bond length": {"bar": "missed, with an error in a change of 2.7% among films, against a bar of 2% and 22% for predicting no change", "least_change_taken_as_resolved": "4%"}, "mean coordination number": {"bar": "missed, with an error in a change of 13% (15% among films), against a bar of 10% and 69% for predicting no change", "least_change_taken_as_resolved": "17%"}}, "failed": {"refractive index": "an error in a change of 76%, against a bar of 3.5% and 18% for predicting no change"}}, "atoms_in_the_cell": {"N": 26, "Si": 74}, "density_g_per_cm3": 2.586, "youngs_modulus_gpa": 150.451, "mean_coordination": 3.72, "mean_bond_length_angstrom": 2.101, "formation_energy_ev_per_atom": -0.285, "pressure_gpa": 0.163, "bulk_modulus_gpa": 96.901, "shear_modulus_gpa": 60.606, "failures": [], "structure_from_the_learned_potential": {"cubic_cell_side_angstrom": 11.618, "positions_angstrom": {"N": [[6.468, 10.829, 4.735], [3.777, 2.139, 4.928], [6.341, 10.606, 1.989], [7.641, 7.15, 9.814], [9.568, 8.098, 3.212], [6.628, 2.822, 0.01], [6.122, 8.397, 0.145], [4.961, 1.432, 1.7], [6.208, 1.649, 6.432], [4.692, 8.719, 4.967], [6.946, 8.247, 3.299], [8.569, 1.092, 5.152], [5.949, 4.131, 2.34], [2.321, 1.758, 2.501], [3.98, 11.274, 3.639], [9.807, 3.322, 4.117], [10.989, 5.907, 4.031], [4.293, 11.317, 6.353], [11.035, 6.859, 1.244], [5.717, 6.019, 4.494], [9.492, 5.043, 6.333], [6.18, 5.57, 11.515], [7.131, 3.486, 4.685], [8.256, 5.661, 3.542], [8.334, 6.888, 0.983], [7.776, 1.919, 2.43]], "Si": [[5.076, 5.129, 1.17], [10.283, 6.103, 7.495], [4.807, 11.365, 2.104], [8.323, 2.393, 4.01], [0.796, 2.648, 2.434], [0.955, 5.838, 4.765], [7.181, 0.291, 5.908], [0.698, 5.222, 8.318], [3.398, 10.16, 0.609], [7.07, 7.012, 11.433], [0.286, 0.434, 11.089], [4.49, 4.495, 9.334], [1.358, 11.559, 7.422], [6.915, 3.24, 6.401], [6.529, 4.171, 10.55], [9.587, 5.027, 4.518], [4.592, 5.587, 5.763], [9.116, 10.383, 1.119], [7.184, 10.001, 3.39], [7.694, 1.676, 10.817], [1.639, 4.625, 1.393], [11.022, 7.276, 2.936], [3.381, 1.926, 1.1], [3.593, 6.907, 9.808], [3.595, 10.701, 7.849], [9.044, 3.546, 7.237], [11.442, 10.96, 9.072], [3.791, 7.766, 6.157], [4.229, 0.578, 9.507], [11.478, 10.341, 0.983], [8.798, 1.078, 1.214], [1.207, 3.951, 6.202], [9.46, 9.781, 3.627], [6.312, 2.558, 1.691], [5.452, 7.611, 3.835], [1.672, 8.825, 1.36], [4.049, 6.959, 2.148], [9.715, 9.648, 6.034], [4.786, 10.462, 4.946], [11.535, 10.787, 3.349], [5.902, 5.093, 7.557], [3.234, 3.811, 5.01], [1.25, 6.978, 9.819], [3.691, 2.514, 8.293], [7.446, 10.784, 8.046], [0.996, 6.695, 0.529], [1.38, 2.273, 8.066], [11.346, 8.645, 9.17], [2.881, 0.995, 3.963], [8.66, 3.523, 9.589], [11.424, 2.699, 4.644], [11.243, 8.157, 6.887], [6.673, 7.236, 8.315], [2.684, 5.337, 3.26], [2.623, 0.398, 11.139], [4.504, 1.474, 6.365], [4.389, 8.142, 0.094], [6.721, 4.84, 3.734], [9.38, 7.229, 9.459], [9.805, 6.346, 0.172], [9.662, 11.355, 7.699], [1.546, 7.888, 5.659], [10.831, 2.088, 0.772], [6.419, 11.467, 10.102], [4.478, 8.414, 8.263], [8.223, 8.687, 7.462], [0.936, 3.623, 9.98], [1.068, 8.766, 3.577], [8.218, 7.203, 2.731], [9.881, 1.551, 6.281], [6.842, 9.971, 0.399], [3.287, 3.95, 11.567], [10.428, 4.016, 11.098], [0.818, 0.465, 5.077]]}}, "structure_relaxed_by_dft": {"cubic_cell_side_angstrom": 11.618, "positions_angstrom": {"N": [[6.432, 10.86, 4.704], [3.787, 2.151, 4.91], [6.314, 10.591, 1.968], [7.734, 7.206, 9.805], [9.549, 8.094, 3.258], [6.64, 2.84, 0.003], [6.133, 8.396, 0.128], [4.952, 1.427, 1.688], [6.208, 1.665, 6.416], [4.678, 8.72, 4.968], [6.936, 8.251, 3.302], [8.575, 1.069, 5.127], [5.94, 4.136, 2.318], [2.31, 1.772, 2.49], [3.924, 11.279, 3.634], [9.815, 3.324, 4.15], [10.988, 5.924, 4.071], [4.28, 11.335, 6.352], [11.05, 6.901, 1.285], [5.727, 6.019, 4.492], [9.516, 4.993, 6.362], [6.194, 5.595, 11.482], [7.142, 3.479, 4.671], [8.261, 5.654, 3.558], [8.342, 6.863, 1.004], [7.783, 1.922, 2.41]], "Si": [[5.094, 5.158, 1.152], [10.272, 6.063, 7.55], [4.775, 11.355, 2.092], [8.335, 2.386, 3.994], [0.791, 2.651, 2.358], [0.96, 5.864, 4.813], [7.171, 0.292, 5.882], [0.718, 5.256, 8.361], [3.384, 10.142, 0.602], [7.11, 7.032, 11.424], [0.311, 0.416, 11.056], [4.519, 4.539, 9.266], [1.356, 11.545, 7.455], [6.958, 3.233, 6.387], [6.533, 4.176, 10.535], [9.586, 5.037, 4.552], [4.596, 5.575, 5.76], [9.108, 10.354, 1.08], [7.168, 10.009, 3.376], [7.712, 1.679, 10.817], [1.62, 4.648, 1.438], [11.011, 7.3, 2.988], [3.371, 1.912, 1.085], [3.613, 6.922, 9.8], [3.599, 10.686, 7.854], [9.108, 3.47, 7.212], [11.413, 10.911, 9.08], [3.78, 7.76, 6.172], [4.225, 0.601, 9.503], [11.476, 10.359, 0.977], [8.802, 1.049, 1.202], [1.188, 3.934, 6.167], [9.415, 9.812, 3.506], [6.303, 2.553, 1.678], [5.445, 7.611, 3.832], [1.669, 8.847, 1.409], [4.065, 6.96, 2.149], [9.705, 9.596, 5.978], [4.752, 10.475, 4.938], [11.489, 10.801, 3.365], [5.968, 5.113, 7.525], [3.221, 3.82, 4.998], [1.278, 6.996, 9.854], [3.672, 2.53, 8.283], [7.404, 10.837, 8.041], [1.012, 6.718, 0.561], [1.357, 2.295, 8.052], [11.306, 8.601, 9.208], [2.85, 1.022, 3.963], [8.721, 3.499, 9.588], [11.483, 2.803, 4.523], [11.19, 8.112, 6.938], [6.766, 7.226, 8.305], [2.676, 5.388, 3.29], [2.633, 0.38, 11.127], [4.502, 1.492, 6.361], [4.397, 8.129, 0.09], [6.722, 4.834, 3.724], [9.485, 7.051, 9.624], [9.829, 6.263, 0.269], [9.646, 11.26, 7.677], [1.524, 7.916, 5.735], [10.834, 2.035, 0.754], [6.411, 11.498, 10.094], [4.552, 8.392, 8.252], [8.004, 8.797, 7.209], [1.016, 3.635, 10.011], [1.055, 8.798, 3.634], [8.213, 7.202, 2.751], [9.901, 1.444, 6.266], [6.848, 9.974, 0.384], [3.253, 3.951, 11.596], [10.485, 3.994, 11.154], [0.721, 0.528, 5.129]]}}, "run_times": ["melt and quenches on learned NEPs in LAMMPS, and an anneal on PET-MAD-S 1.6, 6 runs (100 atoms): 4,450 to 7,091 s each on 4 vCPUs (AMD EPYC).", "r²SCAN+rVV10 relaxation in VASP, 6 runs (100 atoms): 409 to 1,230 s each on 16 vCPUs (AMD EPYC, Intel Xeon).", "r²SCAN response to a field in VASP, 3 runs (100 atoms): 723 to 2,934 s each on 16 vCPUs (AMD EPYC, Intel Xeon).", "r²SCAN+rVV10 force constants in VASP, 3 runs (100 atoms): 553 to 1,034 s each on 16 vCPUs (AMD EPYC, Intel Xeon).", "r²SCAN+rVV10 elastic constants in VASP, 6 runs (100 atoms): 902 to 1,538 s each on 16 vCPUs (AMD EPYC, Intel Xeon).", "HSE06 levels in VASP, 4 runs (100 atoms): 100 to 149 s each on 16 vCPUs (AMD EPYC, Intel Xeon).", "r²SCAN optical spectrum in VASP, 4 runs (100 atoms): 441 to 725 s each on 16 vCPUs (AMD EPYC, Intel Xeon).", "r²SCAN response to a field in VASP, with no result: 4,595 s on 16 vCPUs (AMD EPYC)."]}